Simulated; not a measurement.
{"formula": "Hf6N5", "space_group": "C2/m", "property": "relaxed structure and formation energy", "method": {"name": "r²SCAN", "program": "dft", "known_error": "On compounds other than oxides and halides in our tests, it missed measured formation enthalpies by 0.06 eV per atom and volumes by 1.6% on average. Its competing phases and elements may have used any of our builds. Put on one zero, their energies agreed within 0.13 meV per atom in nine of ten, but about one magnetic run in fifty ended in another state."}, "notes": ["A learned potential took the relaxation's first steps, and DFT finished it. No distortion of lower symmetry was looked for, except any that an order of spins or orbitals brings, so the crystal may be unstable against one.", "The values with spin–orbit coupling rest on a further run, with no atom moved. All the others leave it out.", "The hull is built from a list of measured and predicted phases of these elements, in the same method. Most of those were relaxed by a learned potential and then loosely by DFT, which in a few left the potential's cell as it was.", "In our tests the cohesive energies of 22 transition metals missed by 0.4 eV per atom on average, and a compound carries its elements' errors in proportion.", "The states at the Fermi level are averaged over about 0.1 eV.", "A label such as Hf1 counts that element's sites, in the structure's order.", "The formation energy is relative to hcp Hf and N₂ molecules.", "Our list of phases has no other structure of this formula, so none was compared."], "values": {"formation_energy_eV_per_atom": -1.739, "energy_above_hull_meV_per_atom": 39, "cohesive_energy_eV_per_atom": 7.39, "band_gap_eV": 0.0, "states_at_fermi_level_per_eV_per_atom": 0.33, "unenhanced_sommerfeld_coefficient_mJ_per_K2_per_mol_of_atoms": 0.79, "density_g_per_cm3": 13.66, "volume_Å3_per_atom": 12.61, "magnetic_order": "none", "formation_energy_with_spin_orbit_eV_per_atom": -1.735, "band_gap_with_spin_orbit_eV": 0.0, "states_at_fermi_level_with_spin_orbit_per_eV_per_atom": 0.33, "dimensions_of_bonding": 3, "is_polar": false, "nearest_neighbours_Å": {"Hf–N": 2.22}, "neighbours": {"Hf1": "5 N (1 at 2.23, 2 at 2.24 and 2 at 2.27 Å) and 12 Hf at 3.16 to 3.25 Å", "Hf2": "5 N at 2.22 to 2.28 Å and 12 Hf at 3.15 to 3.27 Å", "N1": "6 Hf (2 at 2.23 and 4 at 2.28 Å)", "N2": "6 Hf (2 at 2.22 and 4 at 2.27 Å)", "N3": "6 Hf (2 at 2.24 and 4 at 2.26 Å)"}, "lowest_mixture_of_other_formulas": [{"formula": "HfN", "space_group": "P6_3/mmc", "share_of_atoms": 0.545, "formation_energy_eV_per_atom": -1.918, "structure_is_from": "OQMD"}, {"formula": "Hf3N2", "space_group": "R-3m", "share_of_atoms": 0.455, "formation_energy_eV_per_atom": -1.608, "structure_is_from": "the Materials Project"}], "energy_above_that_mixture_meV_per_atom": 39}, "structure": {"cell": {"a": 5.546, "b": 9.589, "c": 5.539, "beta": 109.67}, "sites": [["Hf", "4i", 0.2456, 0, 0.7535], ["Hf", "8j", 0.2481, 0.1703, 0.2484], ["N", "2a", 0, 0, 0], ["N", "4g", 0, 0.332, 0], ["N", "4h", 0, 0.1642, 0.5]], "relaxed_in": "r²SCAN", "before_relaxation": {"source": "a calculated one, made by putting other elements into a structure from the Materials Project or the Crystallography Open Database and relaxing it with the learned potential PET-OMat", "space_group": "C2/m", "cell": {"a": 5.559, "b": 9.613, "c": 5.548, "beta": 109.69}, "sites": [["Hf", "4i", 0.2436, 0, 0.7577], ["Hf", "8j", 0.2455, 0.171, 0.2485], ["N", "2a", 0, 0, 0], ["N", "4g", 0, 0.3312, 0], ["N", "4h", 0, 0.1655, 0.5]]}}, "notes_on_the_results": {"notes": ["Through its 5 N, each Hf shares edges with 8 Hf, and corners with 9 Hf (Hf–N–Hf 91 to 180°).", "The HfN in the mixture lies 39 meV per atom below a measured form, which is in space group Fm-3m (COD 1539063).", "The relaxed crystal is itself among the listed phases, one from Alexandria.", "No lower state came from starting with parallel spins."]}, "run_times": {"relaxation_and_ground_state": ["The learned potential PET-MAD, first guess at the structure, which DFT may not use (11 atoms): 12 s on 4 vCPUs (Intel Xeon).", "r²SCAN single point, 5 runs (11 atoms): from 10 s (4×4×4 k-mesh, spin-polarised) to 97 s (294 k-points, spin-polarised, light settings) on 4 vCPUs, summing to 3.6 min.", "r²SCAN relaxation, 2 runs (11 atoms): 42 s (9×9×9 k-mesh, 4 steps) and 46 s (288 k-points, 5 steps) on 4 vCPUs.", "r²SCAN single point with band energies (11 atoms, 288 k-points, bands at 452 k-points): 58 s on 4 vCPUs (Intel Xeon 6975P-C).", "r²SCAN single point with density of states (11 atoms, 135 k-points, 1,080-point k-mesh for the density of states): 62 s on 4 vCPUs (AMD EPYC 7R32).", "r²SCAN+SOC single point with density of states (11 atoms, 135 k-points, 1,080-point k-mesh for the density of states): 4 s on one H100 GPU.", "Together these used 29 vCPU-minutes and 4 s of an H100."]}}